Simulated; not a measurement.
{"film": "TiSi2", "face": "C54-TiSi₂(131)", "precursor": "TiCl4", "co_reactants": ["SiHCl3", "H2"], "about": "A calculated cycle of thermal atomic layer deposition (ALD), in growth on one face of the film itself, so it says nothing of nucleation on another material. Its values are calculated, and use a measurement only where they say so. The precursor and the process may never have been tried, and volatility wasn't calculated. * marks an adsorbed species, (g) a gas and (s) a solid. Formulas show which atoms are joined, and no multiple bonds.", "caveat": "In rev-vdW-DF2's tests of this slab with Cl, CO and an adatom, a finer k-mesh than the energies' moved an energy of adsorption by up to 0.01 eV (0.8%), a wider cell (where the site was the same) by 0.008 eV (0.5%), and more held layers by 0.01 eV (0.7%), where the percentages are of those energies' mean size. By rev-vdW-DF2's static energies this ending would take up more Si even at the film's Si-poor limit, so a lone fragment here binds to a face that would probably be partly covered. The film is taken to be this form of the crystal, though it may grow in another, or be amorphous.", "series": ["Thermal ALD on C54-TiSi₂(131) with SiHCl3 and then H2, in which the metal's precursor changes", "Thermal ALD on C54-TiSi₂(131) from TiCl4, in which the co-reactant changes", "Thermal ALD from TiCl4 and SiHCl3 and then H2, in which the film or its face changes"], "conditions": "TiCl4 at 10 Pa for 2 s, then SiHCl3 at 100 Pa for 10 s, then H2 at 100 Pa for 10 s, each followed by 5 s in vacuum.", "method": {"slab": "The slab was cut from the crystal at rev-vdW-DF2's lattice (a = 4.805, b = 8.267, c = 8.541 Å), and is 7.5 Å thick, with its lowest 50% of atoms held and Si and Ti outermost. In rev-vdW-DF2 its surface energy is 10% above that of the lowest face that was tried, (111), at chemical potentials midway between those of the film's equilibria with its two neighbouring solids.", "dft": "Plane-wave PAW DFT in our DFT code. Each adsorbed fragment and each step was calculated alone on a slab about 11 to 14 Å wide. Learned potentials proposed poses and paths, and rev-vdW-DF2 gave the structures and the adsorbates' harmonic vibrations. r²SCAN+rVV10, optB88-vdW and RPBE are single points on those. optB88-vdW is close kin to rev-vdW-DF2, so their agreement shows little. RPBE has no dispersion, and can leave a molecule unbound on those structures, which acts as a false barrier to its landing, so its kinetics means little for bulky precursors.", "network": "The steps were listed by rule: the loss of each ligand, the scissions of small fragments, chosen transfers of H and of ligands, and the ways to volatile products. A step outside that list may be faster. A metal complex or silane that any of our cycles doses is taken only in the pose in which it lands, even where a step makes it on the face. Some have a form that is lower by 0.2 to about 2 eV, so such a step can be far too slow.", "rates": "Harmonic transition-state theory, on the adsorbates' own modes less a saddle's lowest, with those under 50 cm⁻¹ raised to that, and ideal gases with their full entropy. There's no tunnelling, and equivalent paths count once. Diffusion and a molecule's landing in its adsorbed state are assumed to have no barrier. An atom joins or leaves a solid, with no barrier, as a bare adatom. On a flat face a lone one usually lies well above the solid, so the last ligand may leave more easily at a real step or island. A metal atom can also do so with one of the face's O, as at a kink, and in a further run with one halogen. Either can give etching, which may or may not be real. Where DFT's layers of a compound film's own elements, or of Al or Zn, gather into islands, atoms also pass straight between those and the solids, which can speed etching as well as growth, though a step's values are a lone adatom's. Other atoms first have to leave theirs.", "simulation": "Our own mean-field rate equations, with 15 sites a nm² and nothing fitted to measurements, ran from the clean face for up to 100 cycles. Residues can go on building up for thousands, so even a growth that isn't marked as still changing may later fall, or stop. By-products never return, one with a metal, Si or B but no C or H leaves no faster than its vapour pressure in that functional allows (where it isn't also a reactant, and the calculated solids and 100 Pa of O2 can make it up; RPBE's is often many powers of ten above the others', and can give false etching), and the face keeps its structure. In a cycle, residues stay on top and block the face, and a solid that their chemical potentials favour is only noted. The precursor was also run by itself, on the steps that all its cycles on this face share, and once more with its metal's carbides, nitrides, oxides and phosphides free to grow and one atomic layer of the film within reach. Any carbon of its own can also become graphite, with no barrier, in a third such run, and in no other. In those three its own O, and its N except on a nitride, are crowded as its other fragments are. No other solid has a surface of its own, so the model can miss the growth of an oxide that ends a real window. The cycles ended sooner only where they repeated exactly, or were very slow to integrate. Any others are marked as still changing if their deposit varied by over 5% plus 0.005 atoms a nm² in the last 30, unless they swing. A swing's mean can depend on the time steps. The metal and each calculated compound of the film's two elements can grow, with no barrier to nucleation or to mixing, though a bare metal atom reaches a compound only through its pure solid, and one atomic layer of the earlier film can react in each cycle, or in the whole of a reactant's run by itself. Many windows rest on that depth. Si or B that nothing takes up stays adsorbed, so its dose limits itself by assumption. Bare foreign adatoms that are under 1e-20 a site name no solid, unless the face also holds islands of them, or bare carbon chains.", "crowding": "A fragment's binding weakens as in DFT's layers of it, or of one with the same two or more atoms other than H, and steeply beyond the densest, which a small cell can make too sharp for a large ligand. Any other, and NH3, is raised by the layer's spreading pressure times its van der Waals footprint, and if it's volatile by at most its binding. Any attraction in DFT's layers is left out, unless single atoms gather into islands. A gas with a calculated vapour pressure counts as volatile above 1e-4 Pa, a sharp switch that can itself start or stop the growth. Only this cycle's own layers lend their curves, so another cycle on this face may crowd the same fragment differently. A molecule that may lie on top of the layer takes almost no room, so one that evaporates slowly can pile up past a layer. A metal complex's saddle is raised as its reactants are, and any other by the mean of its two sides. There are no hydrogen bonds between unlike species, so NH3 and H2O are hindered too much. In 5678 of our rev-vdW-DF2 calculations of a fragment or a saddle in a layer of another, made after this rule was chosen, the mean rise was 0.52 eV, and 0.80 eV by this rule, whose mean error was 0.50 eV (77% of the rises' mean size). 40% of those layers were of O, CO, Cl or F, and 75% on pure metals. A full layer can jam, since a step's products need their whole size in it, which can give a false lack of growth. Growth can be very sensitive to those sizes: making one residue 7% smaller cut one cycle's a hundredfold, and giving fragments that differ only in H their own sizes, in place of one, moved some onsets by over 200 K, in several functionals alike. The model also assumes that H crowds only H, that bare metal atoms crowd only each other, that a co-reactant's own O, N, halogen, Si, B, Al or Zn species crowd only each other (but for O beside a halide or oxide precursor), and that all the rest crowd each other. In DFT's layers those groups do crowd each other. The assumption stands in for a real layer's defects and for reactions on top of it, so the groups' amounts can add up to more than a real face holds. One further run has a single group."}, "checks_against_measurements": ["This model missed our pass mark against published processes (70% of each outcome right, and temperatures within 50 K, better than guessing their median and 75% in order). So did an earlier version, whose cases guided its changes. It ran at its own doses, on flat faces, and is fitted to no case, but wasn't built blind to any. Growth counted, self-limited or not, at any temperature that the paper tried, unless one foreign solid stayed favoured. The figures are rev-vdW-DF2's. Its new cases are too few for a pass. Of 6 processes that grew the metal, it grew it in 3, but all of those are just old cases with one more dose. In 6 that grew an oxide or a nitride, it grew no metal, but nothing else either. For 7 precursors, its temperatures of decomposition were a mean 219 K from the published ones (42% of the absolute temperature; +162 K with its sign), or 120 K (23%; +40 K) if their carbon can become graphite, against 85 K for guessing their median. Many of the published ones are only upper bounds, and one is disputed. On the old cases, which are no test of the changes, it grew the metal in 19 of the 24 that did (RPBE in 4, and rev-vdW-DF2 in 2 if every adsorbate crowds every other), and wrongly in 3 of the 11 that didn't. It was off by 78 K (16%; +58 K) in 18 lowest reported temperatures of growth, against 47 K for guessing, and by 267 K (50%; +255 K) in 8 of decomposition, or 126 K (24%; +37 K) with graphite, against 86 K. Temperatures outside 50 to 650 °C count as those ends, and without graphite 9 of the 15 precursors didn't decompose below 650 °C. Most of the processes that grew the metal burn the ligands of Ru, Rh or Ir, and none confirms the model's growth from a chloride, or of a silicide or an aluminide.", "The model also missed our pass mark on published processes for Co, Cu, Ni, Pt, W and four nitrides, with no silicide or aluminide among them. They were listed beforehand, but the model was then changed after runs on closely related cycles, and a few weren't calculated. In rev-vdW-DF2 it grew the metal in 13 of 15 that did (7 if every adsorbate crowds every other, and 4 in RPBE), though two of those were only a Cu precursor's own decomposition. The count stayed at 13 until more of nitrogen's steps were added, which made it 14, but that came after these results had been seen, so the gain is no test. It grew the metal in just 2 of 12 more that had been set aside as poorer tests. It grew a conducting nitride in 2 of 10 that did, and only from 450 °C. Of 28 that gave an oxide, another nitride or nothing, it wrongly grew the conductor in 11 (4 with that crowding), and nothing in 14. With O₂ or O₃ as the only co-reactant, all 12 processes of Co, Cu, Ni and W really gave oxides, but it gave the metal in 7. It was off by a mean 122 K (23% of the absolute temperature; +89 K with its sign) in 11 lowest reported temperatures of growth, most of all on the nitrides, against 79 K for guessing their median. In 11 temperatures of decomposition, many only bounds and none on Cu or Ni, it was off by 264 K (51%; +264 K), or 135 K (26%; +84 K) with graphite, against 66 K. Those figures count as 650 °C the 2 that didn't grow below that, and the 7 that didn't decompose (1 with graphite).", "Against the tabulated enthalpies of 26 whole reactions of 12 precursors (halides, carbonyls and RuO₄), for each molecule of precursor, the mean absolute error was 1.57 eV (47% of the mean size) in rev-vdW-DF2, 1.59 (47%) in r²SCAN+rVV10, 1.94 (57%) in optB88-vdW and 1.76 (52%) in RPBE. Every one was too far uphill in every method, so the methods' spread doesn't show this error. VASP repeated three of them in all but RPBE, and was a further 0.05 to 0.36 eV uphill (2% to 13% of the error). In rev-vdW-DF2, 93 differences between them of over 0.3 eV (5.1 on average) were 15% off, and 95% had the right sign. So rev-vdW-DF2 missed our pass mark (0.5 eV and 15%). For 3 that burn two precursors' ligands, the mean absolute error was 5.53 eV (8.9% of the mean size) in rev-vdW-DF2, 4.46 (7.1%) in r²SCAN+rVV10, 5.67 (9.1%) in optB88-vdW and 4.88 (7.8%) in RPBE. So rev-vdW-DF2 missed our pass mark (the same).", "Against 15 barriers of small molecules on Ru, Rh, Ir and NiAl, derived from measurements (three are those of functionals that match molecular beams, one of them RPBE), the mean absolute error was 0.41 eV (46% of the mean size) in rev-vdW-DF2, 0.50 (55%) in r²SCAN+rVV10, 0.35 (39%) in optB88-vdW and 0.16 (18%) in RPBE. On average rev-vdW-DF2 put the 7 from the gas 0.56 eV (77%) too low, the 5 splittings on the surface 0.29 eV (31%) too low and the 3 recombinations 0.28 eV (22%) too high. In rev-vdW-DF2, 29 differences between them of over 0.2 eV (0.87 on average) were 58% off, and 86% had the right sign. So rev-vdW-DF2 missed our pass mark (0.2 eV and 25%, with differences under 50% off and 85% right in sign). RPBE met it. Trends between faces are barely tested. No measured case had a halogen, a precursor or a large ligand, or was on Mo or a silicide.", "Against 9 binding energies of H, O and small molecules on Ru, Rh and Ir, derived from measurements, the mean absolute error was 0.33 eV (29% of the mean size) in rev-vdW-DF2, 0.49 (43%) in r²SCAN+rVV10, 0.33 (29%) in optB88-vdW and 0.29 (25%) in RPBE. In rev-vdW-DF2, all of them were too strong. RPBE's error is mostly that of NH₃ and two alkanes, which it binds too weakly or not at all. In rev-vdW-DF2, 7 differences between them of over 0.2 eV (0.61 on average) were 25% off, and 100% had the right sign. So rev-vdW-DF2 missed our pass mark (0.2 eV and 25%, with differences under 50% off and 85% right in sign). Trends between faces are barely tested. No measured case had a halogen, a precursor or a large ligand, or was on Mo or a compound."], "this_network": {"fragments": 25, "steps": {"with a saddle": 28, "with no saddle on their lowest proposed path": 2, "with an estimated top": 1, "dropped, since a fragment of theirs falls apart by itself": 2, "left out for want of a value": 1}, "layers": 7, "left_out": ["SiCl* + H* → HCl* + Si*"]}, "how_steps_are_given": "Each functional's list is the reaction energy and the barrier (electronic, in eV), and log10 of the rate constant per second at 200, 300 and 400 °C. All are for the bare face, and count from reactants that lie apart, so crowding changes them. A rate is the constant times each reactant's coverage, and a landing's is for one site at its dose's pressure. The bonds and the prefactor are rev-vdW-DF2's, and the prefactor goes with the electronic barrier at 300 °C. The lists of fastest steps rank only scissions, chosen transfers and desorption, and not additions or most other reverse steps, which may be faster.", "cycle": {"simulation": "rev-vdW-DF2's at 400 °C", "outcome": "etching", "route": "A closed route for one unit of film, which doesn't run at any useful rate. It's pieced together from the commonest steps in any of that simulation's cycles, with a preference for taking up a co-reactant and for ordinary by-products.", "net": {"reaction": "TiCl4(g) + 2 SiHCl3(g) + 4 H2(g) → TiSi2(s) + 10 HCl(g)", "electronic energy, and free energy at 200, 300 and 400 °C with each gas at 1 bar, in eV": {"rev-vdW-DF2": [7.56, 5.54, 5.13, 4.71], "r²SCAN+rVV10": [8.08, 6.07, 5.65, 5.24], "optB88-vdW": [8.36, 6.35, 5.93, 5.52], "RPBE": [7.38, 5.37, 4.95, 4.54]}, "agreement": "The functionals agree on the sign at 300 °C, where they differ by up to 0.98 eV, or 18% of its mean size.", "by_other_methods": {"about": "Enthalpy at 298 K, partly from measurement. The gases and the solid's free atoms are in each method, in Gaussians, with rev-vdW-DF2's vibrations. The atoms condense by their elements' measured enthalpies of sublimation (CRC Handbook, 2000), and a compound forms from its elements in rev-vdW-DF2. It has no spin–orbit coupling, whose lowering of a heavy atom would put deposition further downhill. No rate or simulation uses it. Against the tabulated enthalpies of 12 reductions of gaseous halides and oxides by H₂, the mean absolute error was 0.46 eV (20% of the mean size) in ωB97M-V, 0.55 (23%) in ωB97M(2) and 0.35 (15%) in CCSD(T). So ωB97M-V missed our pass mark (0.5 eV and 15%). On the 26 reactions by which the slabs' methods were checked, the mean absolute error was 0.72 eV (21% of the mean size) in ωB97M-V, 0.85 (25%) in ωB97M(2) and 0.32 (9.4%) in CCSD(T). On the 3 that burn ligands, the mean absolute error was 1.68 eV (2.7% of the mean size) in ωB97M-V, 1.68 (2.7%) in ωB97M(2) and 0.32 (2.1%) in CCSD(T) (on the 1 that gave a value). No scored case had Rh or Ir.", "enthalpy_at_25_°C_eV": {"CCSD(T)": 6.74, "ωB97M-V": 6.55, "ωB97M(2)": 6.81}}}, "doses": [{"dose": "TiCl4", "sum": "TiCl4(g) + 1/2 Si* → TiCl3* + 1/2 SiCl2*", "steps": [{"step": "TiCl4(g) → TiCl4*", "rev-vdW-DF2": [-3.29, 0.0, 3.8, 3.7, 3.7], "r²SCAN+rVV10": [-3.49, 0.0, 3.8, 3.7, 3.7], "optB88-vdW": [-3.26, 0.0, 3.8, 3.7, 3.7], "RPBE": [-1.53, 0.0, 3.8, 3.7, 3.7]}, {"step": "TiCl4* → TiCl3* + Cl*, with no saddle by assumption", "note": "Many starts of TiCl4* fell apart as they relaxed on the learned potential PET-MAD, so the simulation lets it split and rejoin with no saddle, beside any path that has one. DFT didn't test that.", "reaction_energy_eV": {"rev-vdW-DF2": -1.0, "r²SCAN+rVV10": -1.05, "optB88-vdW": -1.11, "RPBE": -1.45}}, {"step": "Cl* + Si* → SiCl*", "times": "1/2", "rev-vdW-DF2": [1.02, 1.03, 1.0, 3.0, 4.3], "r²SCAN+rVV10": [0.97, 0.98, 1.5, 3.3, 4.6], "optB88-vdW": [1.07, 1.07, 0.5, 2.6, 4.0], "RPBE": [0.91, 0.93, 2.1, 3.8, 5.1], "bonds_at_the_saddle": "Si–Cl 2.11 Å", "log10_prefactor": 12.0}, {"step": "SiCl* + Cl* → SiCl2*", "times": "1/2", "rev-vdW-DF2": [0.21, 0.23, 9.3, 9.7, 10.0], "r²SCAN+rVV10": [0.21, 0.23, 9.2, 9.7, 10.0], "optB88-vdW": [0.27, 0.27, 8.8, 9.3, 9.7], "RPBE": [0.42, 0.43, 7.2, 8.0, 8.5], "bonds_at_the_saddle": "Si–Cl 2.56 Å", "log10_prefactor": 11.7}]}, {"dose": "SiHCl3", "sum": "2 SiHCl3(g) → 2 SiCl2* + 2 HCl(g)", "steps": [{"step": "SiHCl3(g) → SiHCl3*", "times": "2", "rev-vdW-DF2": [-0.97, 0.0, 4.8, 4.8, 4.8], "r²SCAN+rVV10": [-1.0, 0.0, 4.8, 4.8, 4.8], "optB88-vdW": [-1.03, 0.0, 4.8, 4.8, 4.8], "RPBE": [-0.01, 0.0, 1.1, 1.3, 1.4]}, {"step": "SiHCl3* → SiCl3* + H*", "times": "2", "note": "In DFT further bonds parted beyond its top.", "rev-vdW-DF2": [-1.33, 0.16, 12.4, 12.5, 12.6], "r²SCAN+rVV10": [-1.21, 0.27, 11.1, 11.5, 11.8], "optB88-vdW": [-1.24, 0.17, 12.2, 12.4, 12.5], "RPBE": [-1.06, 0.18, 12.1, 12.3, 12.4], "bonds_at_the_saddle": "Si–H 1.65 Å", "log10_prefactor": 13.9}, {"step": "SiCl3* → SiCl2* + Cl*", "times": "2", "rev-vdW-DF2": [-1.16, 0.05, 12.2, 12.3, 12.4], "r²SCAN+rVV10": [-1.36, 0.1, 11.7, 11.9, 12.1], "optB88-vdW": [-1.16, 0.04, 12.3, 12.4, 12.5], "RPBE": [-1.16, 0.07, 12.0, 12.2, 12.3], "bonds_at_the_saddle": "Si–Cl 2.76 Å", "log10_prefactor": 12.8}, {"step": "Cl* + H* → HCl(g)", "times": "2", "note": "No minimum was found for HCl*, whose pieces stand for it.", "rev-vdW-DF2": [2.25, 2.25, -8.7, -4.5, -1.7], "r²SCAN+rVV10": [2.33, 2.33, -9.5, -5.2, -2.3], "optB88-vdW": [2.33, 2.33, -9.5, -5.2, -2.2], "RPBE": [1.76, 1.76, -3.4, -0.2, 2.0], "log10_prefactor": 15.3}]}, {"dose": "H2", "sum": "TiCl3* + 5/2 SiCl2* + 4 H2(g) → TiSi2(s) + 8 HCl(g) + 1/2 Si*", "steps": [{"step": "TiCl3* → TiCl2* + Cl*", "rev-vdW-DF2": [-0.17, 0.72, 4.7, 6.1, 7.0], "r²SCAN+rVV10": [-0.11, 0.82, 3.7, 5.2, 6.3], "optB88-vdW": [-0.17, 0.77, 4.2, 5.6, 6.6], "RPBE": [-0.16, 0.88, 3.0, 4.7, 5.8], "bonds_at_the_saddle": "Ti–Cl 3.29 Å", "log10_prefactor": 12.4}, {"step": "TiCl2* → TiCl* + Cl*", "rev-vdW-DF2": [0.85, 1.15, 0.5, 2.7, 4.2], "r²SCAN+rVV10": [0.92, 1.27, -0.7, 1.6, 3.3], "optB88-vdW": [0.84, 1.16, 0.4, 2.6, 4.1], "RPBE": [0.79, 1.19, 0.1, 2.3, 3.9], "bonds_at_the_saddle": "Ti–Cl 3.40 Å", "log10_prefactor": 12.8}, {"step": "SiCl2* → SiCl* + Cl*", "times": "5/2", "rev-vdW-DF2": [-0.21, 0.01, 12.2, 12.3, 12.3], "r²SCAN+rVV10": [-0.21, 0.02, 12.1, 12.2, 12.2], "optB88-vdW": [-0.27, 0.01, 12.3, 12.3, 12.4], "RPBE": [-0.42, 0.01, 12.3, 12.3, 12.3], "bonds_at_the_saddle": "Si–Cl 2.56 Å", "log10_prefactor": 12.4}, {"step": "H2(g) → H2*", "times": "4", "rev-vdW-DF2": [-0.39, 0.0, 5.8, 5.7, 5.7], "r²SCAN+rVV10": [-0.43, 0.0, 5.8, 5.7, 5.7], "optB88-vdW": [-0.38, 0.0, 5.8, 5.7, 5.7], "RPBE": [-0.17, 0.0, 5.8, 5.7, 5.7]}, {"step": "SiCl* → Cl* + Si*", "times": "5/2", "rev-vdW-DF2": [-1.02, 0.01, 12.1, 12.1, 12.1], "r²SCAN+rVV10": [-0.97, 0.02, 12.0, 12.0, 12.0], "optB88-vdW": [-1.07, 0.01, 12.1, 12.1, 12.1], "RPBE": [-0.91, 0.02, 12.0, 12.0, 12.1], "bonds_at_the_saddle": "Si–Cl 2.11 Å", "log10_prefactor": 12.2}, {"step": "TiCl* → Ti* + Cl*", "rev-vdW-DF2": [0.63, 0.82, 3.6, 5.2, 6.2], "r²SCAN+rVV10": [0.68, 0.88, 3.0, 4.7, 5.8], "optB88-vdW": [0.6, 0.81, 3.7, 5.2, 6.3], "RPBE": [0.62, 0.87, 3.2, 4.8, 5.9], "bonds_at_the_saddle": "Ti–Cl 5.00 Å", "log10_prefactor": 12.4}, {"step": "H2* → 2 H*", "times": "4", "rev-vdW-DF2": [-0.09, 0.43, 8.0, 8.7, 9.1], "r²SCAN+rVV10": [-0.08, 0.42, 8.2, 8.8, 9.2], "optB88-vdW": [-0.07, 0.51, 7.2, 8.0, 8.5], "RPBE": [-0.02, 0.48, 7.6, 8.3, 8.8], "bonds_at_the_saddle": "H–H 1.12 Å", "log10_prefactor": 12.5}, {"step": "Cl* + H* → HCl(g)", "times": "8", "values": "as above"}, {"step": "Ti* → Ti(s)", "reaction_energy_eV": {"rev-vdW-DF2": -0.28, "r²SCAN+rVV10": -0.21, "optB88-vdW": -0.27, "RPBE": -0.27}}, {"step": "1/2 Ti(s) + Si* → 1/2 TiSi2(s)", "times": "2", "reaction_energy_eV": {"rev-vdW-DF2": -0.21, "r²SCAN+rVV10": -0.22, "optB88-vdW": -0.13, "RPBE": -0.18}}]}]}, "competing_reactions": {"fastest_steps_of_each_reactant_and_ligand": {"TiCl4*": [{"step": "TiCl4* → TiCl3* + Cl*, with no saddle by assumption", "values": "as above"}, {"step": "TiCl4* → TiCl3* + Cl*", "rev-vdW-DF2": [-1.0, 0.14, 11.3, 11.6, 11.7], "r²SCAN+rVV10": [-1.05, 0.19, 10.7, 11.1, 11.3], "optB88-vdW": [-1.11, 0.08, 11.8, 12.0, 12.1], "RPBE": [-1.45, 0.0, 13.0, 13.1, 13.1], "bonds_at_the_saddle": "Ti–Cl 3.65 Å", "log10_prefactor": 12.8}, {"step": "TiCl4* + Si* → TiCl3* + SiCl*", "rev-vdW-DF2": [0.02, 0.92, 3.0, 4.7, 5.9], "r²SCAN+rVV10": [-0.09, 1.03, 1.8, 3.8, 5.1], "optB88-vdW": [-0.05, 0.89, 3.3, 5.0, 6.2], "RPBE": [-0.54, 0.73, 5.1, 6.4, 7.4], "bonds_at_the_saddle": "Ti–Cl 3.41 Å, Cl–Si 2.55 Å", "log10_prefactor": 12.8}, {"step": "TiCl4* → TiCl4(g)", "rev-vdW-DF2": [3.29, 3.29, -16.9, -11.0, -6.9], "r²SCAN+rVV10": [3.49, 3.49, -19.1, -12.8, -8.4], "optB88-vdW": [3.26, 3.26, -16.6, -10.7, -6.6], "RPBE": [1.53, 1.53, 1.8, 4.4, 6.3], "log10_prefactor": 17.9}], "SiHCl3*": [{"step": "SiHCl3* → SiCl3* + H*", "values": "as above"}, {"step": "SiHCl3* → SiHCl2* + Cl*", "rev-vdW-DF2": [-2.17, 0.18, 11.0, 11.3, 11.6], "r²SCAN+rVV10": [-2.09, 0.22, 10.6, 11.0, 11.3], "optB88-vdW": [-2.15, 0.2, 10.8, 11.1, 11.4], "RPBE": [-1.89, 0.23, 10.4, 10.8, 11.1], "bonds_at_the_saddle": "Cl–Si 2.17 Å", "log10_prefactor": 12.9}, {"step": "SiHCl3* → SiHCl3(g)", "rev-vdW-DF2": [0.97, 0.97, 6.6, 8.2, 9.3], "r²SCAN+rVV10": [1.0, 1.0, 6.3, 7.9, 9.1], "optB88-vdW": [1.03, 1.03, 5.9, 7.7, 8.9], "RPBE": [0.01, 0.01, 13.0, 13.1, 13.1], "log10_prefactor": 16.7}], "H2*": [{"step": "H2* → H2(g)", "rev-vdW-DF2": [0.39, 0.39, 10.4, 10.9, 11.3], "r²SCAN+rVV10": [0.43, 0.43, 9.9, 10.5, 11.0], "optB88-vdW": [0.38, 0.38, 10.4, 11.0, 11.3], "RPBE": [0.17, 0.17, 12.7, 12.8, 12.9], "log10_prefactor": 14.3}, {"step": "H2* → 2 H*", "values": "as above"}, {"step": "H2* + Cl* → Cl* + 2 H*", "note": "No minimum was found for HCl*, whose pieces stand for it.", "rev-vdW-DF2": [-0.09, 1.54, -4.0, -1.3, 0.6], "r²SCAN+rVV10": [-0.08, 1.61, -4.7, -1.9, 0.0], "optB88-vdW": [-0.07, 1.62, -4.9, -2.0, -0.1], "RPBE": [-0.02, 1.58, -4.4, -1.7, 0.3], "bonds_at_the_saddle": "H–H 1.48 Å, H–Cl 1.40 Å", "log10_prefactor": 12.2}]}, "the_precursor_alone": {"about": "One dose and purge of the precursor on the clean face at 400 °C, in rev-vdW-DF2's simulation.", "gases_given_off_less_taken_up_per_nm2": {"TiCl4(g)": -7.8, "TiCl3(g)": 5.0, "SiCl2(g)": 0.12}, "left_on_each_nm2": {"SiCl2*": 3.3, "TiCl3*": 3.0, "Si*": 1.6, "Cl*": 0.064}, "doubt": "For its gases to leave at 400 °C, the model's crowding has to weaken their binding: TiCl3's by at least 1.8 eV. On a real face they may stay, or react in another way.", "one_of_its_routes": "1/2 TiSi2(s) + TiCl4(g) → 1/2 TiSi(s) + TiCl3(g) + 1/2 SiCl2*", "steps": [{"step": "TiCl4(g) → TiCl4*", "values": "as above"}, {"step": "TiCl4* → TiCl3* + Cl*, with no saddle by assumption", "values": "as above"}, {"step": "TiCl3* → TiCl3(g)", "rev-vdW-DF2": [4.41, 4.41, -28.2, -20.2, -14.6], "r²SCAN+rVV10": [4.48, 4.48, -29.0, -20.9, -15.2], "optB88-vdW": [4.41, 4.41, -28.2, -20.2, -14.7], "RPBE": [3.15, 3.15, -14.9, -9.2, -5.3], "log10_prefactor": 18.5}, {"step": "TiSi2(s) → TiSi(s) + Si*", "times": "1/2", "reaction_energy_eV": {"rev-vdW-DF2": -0.51, "r²SCAN+rVV10": -0.6, "optB88-vdW": -0.61, "RPBE": -0.53}}, {"step": "Cl* + Si* → SiCl*", "times": "1/2", "values": "as above"}, {"step": "SiCl* + Cl* → SiCl2*", "times": "1/2", "values": "as above"}]}, "by_thermodynamics": {"about": "Each reactant's most favourable overall reaction by itself or with the film, whatever its rate, among the calculated solids and this network's gases, by rev-vdW-DF2's free energy at 300 °C.", "TiCl4": "none", "SiHCl3": {"reaction": "3/4 TiSi2(s) + SiHCl3(g) → 5/2 Si(s) + 3/4 TiCl4(g) + 1/2 H2(g)", "electronic energy, and free energy at 200, 300 and 400 °C with each gas at 1 bar, in eV": {"rev-vdW-DF2": [-0.21, -0.34, -0.36, -0.38], "r²SCAN+rVV10": [-0.17, -0.3, -0.32, -0.34], "optB88-vdW": [-0.52, -0.65, -0.67, -0.7], "RPBE": [-0.19, -0.32, -0.34, -0.36]}, "agreement": "The functionals agree on the sign at 300 °C, where they differ by up to 0.35 eV, or 83% of its mean size."}, "H2": "none"}, "decomposition_in_the_gas": {"method": "Single points in Gaussian bases in our DFT code, on PBE0-D3(BJ) structures, for the single steps that a search with the learned potential OrbMol-v2 found likeliest. Saddles have transition-state theory's rates, and bonds that break without one a ceiling, from rejoining at every collision. The rates are for 10 Pa of the vapour in 100 Pa of N2, and are forward ones alone, so less is lost where the products rejoin. Surfaces, chains and routes of several steps aren't counted, and can be far faster. Against 5 measured rates of silanes' and aluminium alkyls' eliminations at high pressure, the rates were off by a mean factor of 18.1 in ωB97M-V, 19.8 in PBE0-D3(BJ) and 86.0 in r²SCAN-D4. As free-energy barriers, in ωB97M-V, 8 differences between them of over 0.2 eV (0.68 on average) were 29% off, and 100% had the right sign. So ωB97M-V missed our pass mark (tenfold, with differences under 50% off and 85% right in sign). No transition metal's rate was checked, nor the slowing at low pressure. These rates aren't in the simulation.", "TiCl4": {"fastest_at_400_°C": "TiCl4 → TiCl3 + Cl", "log10 of a ceiling on the calculated channels' forward rate per second at 200, 300 and 400 °C": {"ωB97M-V": [-22.1, -15.8, -11.4], "PBE0-D3(BJ)": [-23.9, -17.2, -12.6], "r²SCAN-D4": [-27.6, -20.2, -15.1], "ωB97M(2)": [-24.8, -17.9, -13.2], "CCSD(T)": [-24.4, -17.6, -13.0]}}, "SiHCl3": {"fastest_at_400_°C": "SiHCl3 → SiCl2 + HCl", "log10 of the calculated channels' forward rate per second at 200, 300 and 400 °C": {"ωB97M-V": [-18.0, -12.5, -8.6], "PBE0-D3(BJ)": [-16.2, -11.0, -7.4], "r²SCAN-D4": [-15.6, -10.5, -7.0], "ωB97M(2)": [-18.8, -13.1, -9.2], "CCSD(T)": [-18.4, -12.8, -8.9]}}, "H2": {"fastest_at_400_°C": "H2 → 2 H", "log10 of a ceiling on the calculated channels' forward rate per second at 200, 300 and 400 °C": {"ωB97M-V": [-39.8, -31.6, -25.8], "PBE0-D3(BJ)": [-38.0, -30.1, -24.5], "r²SCAN-D4": [-39.4, -31.3, -25.6], "ωB97M(2)": [-39.8, -31.6, -25.8], "CCSD(T)": [-40.2, -31.9, -26.1]}}}}, "simulated_growth": {"about": "Simulated every 25 °C. Growth is the metal's atoms a nm² in the last cycle, and counts from 0.15. It's unlimited, as in chemical vapour deposition, if it's over 30 or if a dose of the precursor by itself still deposits over a quarter as much after 200 to 1,900 s of it, on the shared steps, which lack any traps or routes that this cycle's add. That deposit may then still be changing, by tenfold or more. What one reactant deposits otherwise is named at about that share, and etching is a net loss of the metal. Such rates assume an endless supply of gas. Self-limited growth needn't be saturated, since the cycle may clear the residues that stop a reactant by itself. A window is where growth is self-limited, the metal's share of the deposit is within 9 at.% of the film's, the precursor doesn't go on depositing with its residues, and no foreign solid is named. One is named only if it's favoured at the end of every dose (in unlimited growth, of the precursor's), among the elements and the incomplete set of compounds, nearly all binary, that were calculated. The face also has to hold over one atom a nm² of each of its foreign elements, even if only in whole ligands, so a solid may be favoured within a window too. Of several, the one that gains most for each of its atoms is named, though another may be more stable. All four functionals put every checked deposition from a halide, a carbonyl or RuO4 too far uphill, by about half of its enthalpy's mean size, so a lack of growth, or etching, may be false even where they agree.", "doubt": "TiCl3 leaves as fast as its vapour pressure in the model allows at 200 °C in r²SCAN+rVV10. That rate is an upper bound, and the pressure can be several powers of ten off, so any etching, onset or end of growth there is unsure.", "rev-vdW-DF2": {"outcomes": {"50 to 75 °C": "no growth of TiSi2, with solid TiCl3 favoured", "100 to 300 °C": "no growth of TiSi2", "325 to 400 °C": "etching", "425 to 650 °C": "etching; a dose converts or removes nearly all of the main solid within reach, so the amounts may depend on that assumed depth"}, "°C": [100, 150, 200, 250, 300, 350, 400], "Ti in a cycle": [0, 0, 0, 0, -0.03, -0.7, -2.7], "Si in a cycle": [0, 0, 0, 0, -0.06, -1.4, -5.3], "Ti from the precursor alone": [0, 0, 0, 0, 0, -0.06, "etches all within reach"], "still_changing_in_the_last_cycle": "100 °C", "at_300_°C_where_the_cycles_give_no_growth": {"left_on_each_nm2": {"Si*": 4.0, "TiCl3*": 2.5, "SiCl2*": 2.3, "Cl*": 0.81}}}, "r²SCAN+rVV10": {"outcomes": {"50 to 350 °C": "no growth of TiSi2", "375 to 475 °C": "etching", "500 to 650 °C": "etching; a dose converts or removes nearly all of the main solid within reach, so the amounts may depend on that assumed depth"}, "°C": [100, 150, 200, 250, 300, 350, 400], "Ti in a cycle": [0, 0, 0, 0, 0, -0.03, -0.43], "Si in a cycle": [0, 0.015, 0, 0, 0, -0.06, -0.87], "Ti from the precursor alone": [0, 0, 0, 0, 0, -0.014, "etches all within reach"], "at_350_°C_where_the_cycles_give_no_growth": {"left_on_each_nm2": {"Si*": 6.5, "TiCl3*": 2.8, "SiCl2*": 1.6, "Cl*": 0.27}}}, "optB88-vdW": {"outcomes": {"50 to 75 °C": "no growth of TiSi2, with solid TiCl3 favoured", "100 to 275 °C": "no growth of TiSi2", "300 to 325 °C": "etching", "350 to 650 °C": "etching; a dose converts or removes nearly all of the main solid within reach, so the amounts may depend on that assumed depth"}, "°C": [100, 150, 200, 250, 300, 350, 400], "Ti in a cycle": [0, 0, 0, 0, -0.33, -2.9, -5.0], "Si in a cycle": [-0.02, 0, 0, 0, -0.66, -5.9, -10], "Ti from the precursor alone": [0, 0, 0, 0, 0, -0.11, "etches all within reach"], "where_the_film_loses_almost_only_Si,_which_can't_last": "75 to 125 °C", "at_275_°C_where_the_cycles_give_no_growth": {"left_on_each_nm2": {"Si*": 4.1, "SiCl2*": 2.8, "TiCl3*": 2.2, "Cl*": 1.2}}}, "RPBE": {"outcomes": {"50 to 300 °C": "no growth of TiSi2", "325 to 350 °C": "etching", "375 to 650 °C": "etching; a dose converts or removes nearly all of the main solid within reach, so the amounts may depend on that assumed depth"}, "°C": [100, 150, 200, 250, 300, 350, 400], "Ti in a cycle": [0, 0, 0, 0, -0.028, -0.39, -3.3], "Si in a cycle": [0.012, 0, 0, 0, -0.055, -0.78, -6.6], "Ti from the precursor alone": [0, 0, 0, -0.01, "etches all within reach", "etches all within reach", "etches all within reach"], "still_changing_in_the_last_cycle": "125 °C", "at_300_°C_where_the_cycles_give_no_growth": {"left_on_each_nm2": {"Si*": 4.1, "Cl*": 1.0, "TiCl2*": 0.95, "TiCl3*": 0.63}, "most_limiting_step": "Cl* + H* → HCl(g), in the dose and purge of H2. Its barrier on the bare face is 1.76 eV. Made ten times faster both ways, it raises the growth a few cycles later from -0.028 to 0.12, the most of 9 tried that pile up no residue. Over the last 20 of 200 more cycles the mean growth is 0.12 with that haste, and -0.028 without."}}, "rev-vdW-DF2, if every adsorbate crowds every other": {"50 °C": "no growth of TiSi2, with solid TiCl3 favoured", "75 to 425 °C": "no growth of TiSi2", "450 to 475 °C": "etching", "500 to 650 °C": "etching; a dose converts or removes nearly all of the main solid within reach, so the amounts may depend on that assumed depth"}, "rev-vdW-DF2, if a metal atom can join or leave the film with one halogen, as at a kink": {"50 to 75 °C": "no growth of TiSi2, with solid TiCl3 favoured", "100 to 300 °C": "no growth of TiSi2", "325 to 375 °C": "etching", "400 to 650 °C": "etching; a dose converts or removes nearly all of the main solid within reach, so the amounts may depend on that assumed depth"}}, "one_simulated_cycle": {"about": "Cycle 8 of rev-vdW-DF2's simulation at 400 °C, on each nm². Only the largest amounts are given.", "doses": [{"dose": "TiCl4", "gases_given_off_less_taken_up": {"TiCl4(g)": -6.0, "TiCl3(g)": 5.1, "SiCl2(g)": 0.49}, "left_after_its_purge": {"Si*": 4.8, "TiCl3*": 3.0, "SiCl2*": 2.6, "Cl*": 0.1}, "change_in_solids": {"TiSi2(s)": -0.03}}, {"dose": "SiHCl3", "gases_given_off_less_taken_up": {"SiCl2(g)": 87, "SiHCl3(g)": -82, "HCl(g)": 59, "H2(g)": 11, "TiCl4(g)": 3.6}, "left_after_its_purge": {"Si*": 3.2, "SiCl2*": 3.1, "Cl*": 2.7, "TiCl3*": 1.3}, "change_in_solids": {"TiSi2(s)": -1.9, "TiSi(s)": -0.071}}, {"dose": "H2", "gases_given_off_less_taken_up": {"HCl(g)": 6.5, "H2(g)": -3.3}, "left_after_its_purge": {"Si*": 7.8, "TiCl3*": 1.2, "Cl*": 1.1, "TiCl2*": 0.75}, "change_in_solids": {"TiSi2(s)": -0.77, "TiSi(s)": 0.069}}]}, "simulated_window_up_to_400_°C": {"rev-vdW-DF2": "none", "r²SCAN+rVV10": "none", "optB88-vdW": "none", "RPBE": "none", "agreement": "No functional has one.", "rev-vdW-DF2, if every adsorbate crowds every other": "none", "rev-vdW-DF2, if the steps whose tops weren't found have no barrier": "none", "rev-vdW-DF2, if a metal atom can join or leave the film with one halogen, as at a kink": "none"}}